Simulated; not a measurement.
{"series": "Core levels after adsorption of trimethylsilyl compounds, Me3SiX, on bare cubic TaN(100), distorted", "what_changes": "the group X", "about": "These values are gathered from the members' own records, and the series may have further members that aren't given here. A pair of members is compared in the methods that have both. The methods disagree on it if two put it in opposite orders, each by more than any stated margin, and it's otherwise too close to tell if one is within that margin. Signs are counted likewise. A percentage is null where the mean size is within the margin. Agreement between methods doesn't show that they're right.", "quantities": [{"quantity": "Si 2p3/2 binding energy from the Fermi level, in eV", "methods_and_checks": ["Plane-wave PAW DFT in VASP 6.6.1, as the difference of total energies with and without a core hole, corrected on a surface for the hole's periodic images. Each functional takes the same structure, which r²SCAN+rVV10 in our DFT code relaxed, mostly from a learned potential's proposal. Each element's binding energies are tied to one measured line, so the functionals' agreement on their size shows little, and it's their changes between members that test them. The runs have a frozen core, and on our test molecules r²SCAN's 2p shifts of Al, Si, P and S were on average 6 to 7% larger than all-electron PySCF's, by up to 0.6 eV, and some metals' were off by as large a share or more. A small shift whose initial- and final-state parts nearly cancel can be off by a larger one. A member with unlike atoms of an element gives the sort that its note names. Unless the quantity names an element, that atom can be of another element from one member to the next, as the one that binds comes first. Outside metals each face has its own zero, its vacuum level, so a change of binding energy between faces includes that of their potentials, and spectra wouldn't show it as it stands. Members can differ in their site and coverage, and their own records have the known errors."], "members": [{"member": "SiHMe3", "note": "2p3/2 of Si in SiHMe3, bonded to H and 3 C; its own record has a doubt; its sort is unchecked against measurements. Here the slab is probably too thin or too distorted, so Ta's lines may be off by 0.8 eV, which can be most of a shift, and others are less sure. With a hole in every cell the work function is under 2 eV, so the species probably draws too many electrons.", "r²SCAN": 101.85, "RPBE": 101.72, "PBEsol": 101.62}, {"member": "SiMe3Cl", "note": "2p3/2 of Si in SiMe3Cl, bonded to 3 C and Cl; its own record has a doubt; its sort is unchecked against measurements. Here the slab is probably too thin or too distorted, so Ta's lines may be off by 0.8 eV, which can be most of a shift, and others are less sure. With a hole in every cell the work function is under 2 eV, so the species probably draws too many electrons.", "r²SCAN": 102.52, "RPBE": 102.3, "PBEsol": 102.26}, {"member": "SiMe3(OMe)", "note": "2p3/2 of Si in SiMe3(OMe), bonded to O and 3 C; its own record has a doubt; its sort is unchecked against measurements. Here the slab is probably too thin or too distorted, so Ta's lines may be off by 0.8 eV, which can be most of a shift, and others are less sure. With a hole in every cell the work function is under 2 eV, so the species probably draws too many electrons.", "r²SCAN": 102.87, "RPBE": 102.69, "PBEsol": 102.58}, {"member": "SiMe3(NMe2)", "note": "2p3/2 of Si in SiMe3(NMe2), bonded to N and 3 C; its own record has a doubt; its sort is unchecked against measurements. Here the slab is probably too thin or too distorted, so Ta's lines may be off by 0.8 eV, which can be most of a shift, and others are less sure. With a hole in every cell the work function is under 2 eV, so the species probably draws too many electrons.", "r²SCAN": 102.52, "RPBE": 102.38, "PBEsol": 102.26}, {"member": "SiMe3(NHSiMe3)", "note": "2p3/2 of Si in SiMe3(NHSiMe3), bonded to N and 3 C; its own record has a doubt; its sort is unchecked against measurements. Here the slab is probably too thin or too distorted, so Ta's lines may be off by 0.8 eV, which can be most of a shift, and others are less sure. With a hole in every cell the work function is under 2 eV, so the species probably draws too many electrons.", "r²SCAN": 102.52, "RPBE": 102.41, "PBEsol": 102.29}], "agreement": {"margin": 0.1, "all methods": {"on_each_member's_sign": {"agree": 5, "disagree": 0}, "on_each_pair's_order": {"agree": 7, "disagree": 0, "too_close_to_tell": 3}}, "RPBE against r²SCAN": {"on_each_member's_sign": {"agree": 5, "disagree": 0}, "on_each_pair's_order": {"agree": 7, "disagree": 0, "too_close_to_tell": 3}, "mean_difference": -0.156, "mean_absolute_difference_as_percent_of_the_mean_size": 0.2, "mean_absolute_difference_in_changes_between_members_as_percent_of_their_mean_size": 13.2}, "PBEsol against r²SCAN": {"on_each_member's_sign": {"agree": 5, "disagree": 0}, "on_each_pair's_order": {"agree": 7, "disagree": 0, "too_close_to_tell": 3}, "mean_difference": -0.254, "mean_absolute_difference_as_percent_of_the_mean_size": 0.2, "mean_absolute_difference_in_changes_between_members_as_percent_of_their_mean_size": 7.4}}}, {"quantity": "shift of the named atom's line from the free molecule's, in eV", "methods_and_checks": ["Plane-wave PAW DFT in VASP 6.6.1, as the difference of total energies with and without a core hole, corrected on a surface for the hole's periodic images. Each functional takes the same structure, which r²SCAN+rVV10 in our DFT code relaxed, mostly from a learned potential's proposal. Each element's binding energies are tied to one measured line, so the functionals' agreement on their size shows little, and it's their changes between members that test them. The runs have a frozen core, and on our test molecules r²SCAN's 2p shifts of Al, Si, P and S were on average 6 to 7% larger than all-electron PySCF's, by up to 0.6 eV, and some metals' were off by as large a share or more. A small shift whose initial- and final-state parts nearly cancel can be off by a larger one. A member with unlike atoms of an element gives the sort that its note names. Unless the quantity names an element, that atom can be of another element from one member to the next, as the one that binds comes first. Outside metals each face has its own zero, its vacuum level, so a change of binding energy between faces includes that of their potentials, and spectra wouldn't show it as it stands. Members can differ in their site and coverage, and their own records have the known errors."], "members": [{"member": "SiHMe3", "note": "2p3/2 of Si in SiHMe3, bonded to H and 3 C; counted from free SiHMe3's Si bonded to H and 3 C; its own record has a doubt; its sort is unchecked against measurements. Here the slab is probably too thin or too distorted, so Ta's lines may be off by 0.8 eV, which can be most of a shift, and others are less sure. With a hole in every cell the work function is under 2 eV, so the species probably draws too many electrons.", "r²SCAN": -0.84, "RPBE": -1.02, "PBEsol": -0.89}, {"member": "SiMe3Cl", "note": "2p3/2 of Si in SiMe3Cl, bonded to 3 C and Cl; counted from free SiMe3Cl's Si bonded to 3 C and Cl; its own record has a doubt; its sort is unchecked against measurements. Here the slab is probably too thin or too distorted, so Ta's lines may be off by 0.8 eV, which can be most of a shift, and others are less sure. With a hole in every cell the work function is under 2 eV, so the species probably draws too many electrons.", "r²SCAN": -1.12, "RPBE": -1.32, "PBEsol": -1.15}, {"member": "SiMe3(OMe)", "note": "2p3/2 of Si in SiMe3(OMe), bonded to O and 3 C; counted from free SiMe3(OMe)'s Si bonded to O and 3 C; its own record has a doubt; its sort is unchecked against measurements. Here the slab is probably too thin or too distorted, so Ta's lines may be off by 0.8 eV, which can be most of a shift, and others are less sure. With a hole in every cell the work function is under 2 eV, so the species probably draws too many electrons.", "r²SCAN": -0.16, "RPBE": -0.35, "PBEsol": -0.23}, {"member": "SiMe3(NMe2)", "note": "2p3/2 of Si in SiMe3(NMe2), bonded to N and 3 C; counted from free SiMe3(NMe2)'s Si bonded to N and 3 C; its own record has a doubt; its sort is unchecked against measurements. Here the slab is probably too thin or too distorted, so Ta's lines may be off by 0.8 eV, which can be most of a shift, and others are less sure. With a hole in every cell the work function is under 2 eV, so the species probably draws too many electrons.", "r²SCAN": -0.06, "RPBE": -0.23, "PBEsol": -0.11}, {"member": "SiMe3(NHSiMe3)", "note": "2p3/2 of Si in SiMe3(NHSiMe3), bonded to N and 3 C; counted from free SiMe3(NHSiMe3)'s Si bonded to N and 3 C; its own record has a doubt; its sort is unchecked against measurements. Here the slab is probably too thin or too distorted, so Ta's lines may be off by 0.8 eV, which can be most of a shift, and others are less sure. With a hole in every cell the work function is under 2 eV, so the species probably draws too many electrons.", "r²SCAN": -0.09, "RPBE": -0.22, "PBEsol": -0.11}], "agreement": {"margin": 0.1, "all methods": {"on_each_member's_sign": {"agree": 3, "disagree": 0, "too_close_to_tell": 2}, "on_each_pair's_order": {"agree": 7, "disagree": 0, "too_close_to_tell": 3}}, "RPBE against r²SCAN": {"on_each_member's_sign": {"agree": 3, "disagree": 0, "too_close_to_tell": 2}, "on_each_pair's_order": {"agree": 7, "disagree": 0, "too_close_to_tell": 3}, "mean_difference": -0.174, "mean_absolute_difference_as_percent_of_the_mean_size": 38.3, "mean_absolute_difference_in_changes_between_members_as_percent_of_their_mean_size": 5.6}, "PBEsol against r²SCAN": {"on_each_member's_sign": {"agree": 3, "disagree": 0, "too_close_to_tell": 2}, "on_each_pair's_order": {"agree": 7, "disagree": 0, "too_close_to_tell": 3}, "mean_difference": -0.044, "mean_absolute_difference_as_percent_of_the_mean_size": 9.7, "mean_absolute_difference_in_changes_between_members_as_percent_of_their_mean_size": 4.2}}}, {"quantity": "C 1s binding energy from the Fermi level, in eV", "methods_and_checks": ["Plane-wave PAW DFT in VASP 6.6.1, as the difference of total energies with and without a core hole, corrected on a surface for the hole's periodic images. Each functional takes the same structure, which r²SCAN+rVV10 in our DFT code relaxed, mostly from a learned potential's proposal. Each element's binding energies are tied to one measured line, so the functionals' agreement on their size shows little, and it's their changes between members that test them. The runs have a frozen core, and on our test molecules r²SCAN's 2p shifts of Al, Si, P and S were on average 6 to 7% larger than all-electron PySCF's, by up to 0.6 eV, and some metals' were off by as large a share or more. A small shift whose initial- and final-state parts nearly cancel can be off by a larger one. A member with unlike atoms of an element gives the sort that its note names. Unless the quantity names an element, that atom can be of another element from one member to the next, as the one that binds comes first. Outside metals each face has its own zero, its vacuum level, so a change of binding energy between faces includes that of their potentials, and spectra wouldn't show it as it stands. Members can differ in their site and coverage, and their own records have the known errors."], "members": [{"member": "SiHMe3", "note": "1s of C in SiHMe3, bonded to 3 H and Si; its own record has a doubt; its sort is unchecked against measurements. Here the slab is probably too thin or too distorted, so Ta's lines may be off by 0.8 eV, which can be most of a shift, and others are less sure. With a hole in every cell the work function is under 2 eV, so the species probably draws too many electrons.", "r²SCAN": 285.57, "RPBE": 285.47, "PBEsol": 285.35}, {"member": "SiMe3Cl", "note": "1s of C in SiMe3Cl, bonded to 3 H and Si; its own record has a doubt; its sort is unchecked against measurements. Here the slab is probably too thin or too distorted, so Ta's lines may be off by 0.8 eV, which can be most of a shift, and others are less sure.", "r²SCAN": 286.31, "RPBE": 286.08, "PBEsol": 286.11}, {"member": "SiMe3(OMe)", "note": "1s of C in SiMe3(OMe), bonded to 3 H and Si; its own record has a doubt; its sort is unchecked against measurements. Here the slab is probably too thin or too distorted, so Ta's lines may be off by 0.8 eV, which can be most of a shift, and others are less sure.", "r²SCAN": 286.17, "RPBE": 285.98, "PBEsol": 286.0}, {"member": "SiMe3(NMe2)", "note": "1s of C in SiMe3(NMe2), bonded to 3 H and Si; its own record has a doubt; its sort is unchecked against measurements. Here the slab is probably too thin or too distorted, so Ta's lines may be off by 0.8 eV, which can be most of a shift, and others are less sure. With a hole in every cell the work function is under 2 eV, so the species probably draws too many electrons.", "r²SCAN": 285.51, "RPBE": 285.41, "PBEsol": 285.31}, {"member": "SiMe3(NHSiMe3)", "note": "1s of C in SiMe3(NHSiMe3), bonded to 3 H and Si, and to Ta of the surface; its own record has a doubt; its sort is unchecked against measurements. Here the slab is probably too thin or too distorted, so Ta's lines may be off by 0.8 eV, which can be most of a shift, and others are less sure. With a hole in every cell the work function is under 2 eV, so the species probably draws too many electrons.", "r²SCAN": 285.45, "RPBE": 285.38, "PBEsol": 285.3}], "agreement": {"margin": 0.1, "all methods": {"on_each_member's_sign": {"agree": 5, "disagree": 0}, "on_each_pair's_order": {"agree": 6, "disagree": 0, "too_close_to_tell": 4}}, "RPBE against r²SCAN": {"on_each_member's_sign": {"agree": 5, "disagree": 0}, "on_each_pair's_order": {"agree": 6, "disagree": 0, "too_close_to_tell": 4}, "mean_difference": -0.138, "mean_absolute_difference_as_percent_of_the_mean_size": 0.0, "mean_absolute_difference_in_changes_between_members_as_percent_of_their_mean_size": 17.2}, "PBEsol against r²SCAN": {"on_each_member's_sign": {"agree": 5, "disagree": 0}, "on_each_pair's_order": {"agree": 7, "disagree": 0, "too_close_to_tell": 3}, "mean_difference": -0.188, "mean_absolute_difference_as_percent_of_the_mean_size": 0.1, "mean_absolute_difference_in_changes_between_members_as_percent_of_their_mean_size": 7.1}}}, {"quantity": "shift from the substrate's own line, of a surface atom that the species has changed, in eV", "methods_and_checks": ["Plane-wave PAW DFT in VASP 6.6.1, as the difference of total energies with and without a core hole, corrected on a surface for the hole's periodic images. Each functional takes the same structure, which r²SCAN+rVV10 in our DFT code relaxed, mostly from a learned potential's proposal. Each element's binding energies are tied to one measured line, so the functionals' agreement on their size shows little, and it's their changes between members that test them. The runs have a frozen core, and on our test molecules r²SCAN's 2p shifts of Al, Si, P and S were on average 6 to 7% larger than all-electron PySCF's, by up to 0.6 eV, and some metals' were off by as large a share or more. A small shift whose initial- and final-state parts nearly cancel can be off by a larger one. A member with unlike atoms of an element gives the sort that its note names. Unless the quantity names an element, that atom can be of another element from one member to the next, as the one that binds comes first. Outside metals each face has its own zero, its vacuum level, so a change of binding energy between faces includes that of their potentials, and spectra wouldn't show it as it stands. Members can differ in their site and coverage, and their own records have the known errors."], "members": [{"member": "SiHMe3", "note": "4f7/2 of surface Ta bonded to H and 5 N; its own record has a doubt; its sort is unchecked against measurements. Here the slab is probably too thin or too distorted, so Ta's lines may be off by 0.8 eV, which can be most of a shift, and others are less sure.", "r²SCAN": -0.1, "RPBE": -0.13, "PBEsol": -0.14}, {"member": "SiMe3Cl", "note": "4f7/2 of surface Ta bonded to 5 N, and to Cl of the species; its own record has a doubt; its sort is unchecked against measurements. Here the slab is probably too thin or too distorted, so Ta's lines may be off by 0.8 eV, which can be most of a shift, and others are less sure.", "r²SCAN": -0.04, "RPBE": -0.08, "PBEsol": -0.07}, {"member": "SiMe3(OMe)", "note": "4f7/2 of surface Ta bonded to 5 N, and to O of the species; its own record has a doubt; its sort is unchecked against measurements. Here the slab is probably too thin or too distorted, so Ta's lines may be off by 0.8 eV, which can be most of a shift, and others are less sure.", "r²SCAN": 0.03, "RPBE": 0.0, "PBEsol": 0.0}, {"member": "SiMe3(NMe2)", "note": "4f7/2 of surface Ta bonded to 5 N, and to N of the species; its own record has a doubt; its sort is unchecked against measurements. Here the slab is probably too thin or too distorted, so Ta's lines may be off by 0.8 eV, which can be most of a shift, and others are less sure.", "r²SCAN": 0.01, "RPBE": -0.03, "PBEsol": -0.03}, {"member": "SiMe3(NHSiMe3)", "note": "4f7/2 of surface Ta bonded to 5 N, and to N of the species; its own record has a doubt; its sort is unchecked against measurements. Here the slab is probably too thin or too distorted, so Ta's lines may be off by 0.8 eV, which can be most of a shift, and others are less sure.", "r²SCAN": 0.02, "RPBE": -0.01, "PBEsol": -0.01}], "agreement": {"margin": 0.1, "all methods": {"on_each_member's_sign": {"agree": 0, "disagree": 0, "too_close_to_tell": 5}, "on_each_pair's_order": {"agree": 2, "disagree": 0, "too_close_to_tell": 8}}, "RPBE against r²SCAN": {"on_each_member's_sign": {"agree": 0, "disagree": 0, "too_close_to_tell": 5}, "on_each_pair's_order": {"agree": 2, "disagree": 0, "too_close_to_tell": 8}, "mean_difference": -0.034, "mean_absolute_difference_as_percent_of_the_mean_size": null, "mean_absolute_difference_in_changes_between_members_as_percent_of_their_mean_size": null}, "PBEsol against r²SCAN": {"on_each_member's_sign": {"agree": 0, "disagree": 0, "too_close_to_tell": 5}, "on_each_pair's_order": {"agree": 3, "disagree": 0, "too_close_to_tell": 7}, "mean_difference": -0.034, "mean_absolute_difference_as_percent_of_the_mean_size": null, "mean_absolute_difference_in_changes_between_members_as_percent_of_their_mean_size": null}}}, {"quantity": "N 1s binding energy from the Fermi level, in eV", "methods_and_checks": ["Plane-wave PAW DFT in VASP 6.6.1, as the difference of total energies with and without a core hole, corrected on a surface for the hole's periodic images. Each functional takes the same structure, which r²SCAN+rVV10 in our DFT code relaxed, mostly from a learned potential's proposal. Each element's binding energies are tied to one measured line, so the functionals' agreement on their size shows little, and it's their changes between members that test them. The runs have a frozen core, and on our test molecules r²SCAN's 2p shifts of Al, Si, P and S were on average 6 to 7% larger than all-electron PySCF's, by up to 0.6 eV, and some metals' were off by as large a share or more. A small shift whose initial- and final-state parts nearly cancel can be off by a larger one. A member with unlike atoms of an element gives the sort that its note names. Unless the quantity names an element, that atom can be of another element from one member to the next, as the one that binds comes first. Outside metals each face has its own zero, its vacuum level, so a change of binding energy between faces includes that of their potentials, and spectra wouldn't show it as it stands. Members can differ in their site and coverage, and their own records have the known errors."], "members": [{"member": "SiMe3(NMe2)", "note": "1s of N in SiMe3(NMe2), bonded to 2 C and Si, and to Ta of the surface; its own record has a doubt; its sort is unchecked against measurements. Here the slab is probably too thin or too distorted, so Ta's lines may be off by 0.8 eV, which can be most of a shift, and others are less sure. With a hole in every cell the work function is under 2 eV, so the species probably draws too many electrons.", "r²SCAN": 400.77, "RPBE": 400.69, "PBEsol": 400.71}, {"member": "SiMe3(NHSiMe3)", "note": "1s of N in SiMe3(NHSiMe3), bonded to H and 2 Si, and to Ta of the surface; its own record has a doubt; its sort is unchecked against measurements. Here the slab is probably too thin or too distorted, so Ta's lines may be off by 0.8 eV, which can be most of a shift, and others are less sure. With a hole in every cell the work function is under 2 eV, so the species probably draws too many electrons.", "r²SCAN": 399.79, "RPBE": 399.71, "PBEsol": 399.7}], "agreement": {"margin": 0.1, "all methods": {"on_each_member's_sign": {"agree": 2, "disagree": 0}, "on_each_pair's_order": {"agree": 1, "disagree": 0}}, "RPBE against r²SCAN": {"on_each_member's_sign": {"agree": 2, "disagree": 0}, "on_each_pair's_order": {"agree": 1, "disagree": 0}, "mean_difference": -0.08, "mean_absolute_difference_as_percent_of_the_mean_size": 0.0, "mean_absolute_difference_in_changes_between_members_as_percent_of_their_mean_size": 0.0}, "PBEsol against r²SCAN": {"on_each_member's_sign": {"agree": 2, "disagree": 0}, "on_each_pair's_order": {"agree": 1, "disagree": 0}, "mean_difference": -0.075, "mean_absolute_difference_as_percent_of_the_mean_size": 0.0, "mean_absolute_difference_in_changes_between_members_as_percent_of_their_mean_size": 3.1}}}]}